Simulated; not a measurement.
{"formula": "PbSe", "space_group": "Fm-3m", "property": "the elastic constants, and the bulk, shear and Young's moduli", "method": {"name": "small strains, starting from the crystal as relaxed in optB86b-vdW", "program": "VASP 6.6.1", "run_in": "optB86b-vdW", "as_run": ["VASP strained the relaxed crystal, in optB86b-vdW."], "in_general": "The cell is strained slightly along each independent direction, its atoms are relaxed, and the elastic constants are read from the stresses, in the ground state's own method and magnetic order. The moduli are Hill's means for a dense polycrystal at 0 K. They say how a perfect crystal gives at first, and nothing of when it yields or breaks. Our DFT code, VASP or ABINIT gives the forces and stresses, and our own scripts fit the constants to them. Outside our DFT code they also relax the atoms, and they correct VASP's stress for its cutoff."}, "notes": ["VASP strained the relaxed crystal, in optB86b-vdW."], "caution": "Some of these results are doubtful; see the notes after them.", "values": {"bulk_modulus_in_GPa": 52, "shear_modulus_in_GPa": 29, "Young's_modulus_in_GPa": 73}, "structure": {"cell": {"a": 6.154}, "sites": [["Pb", "4a", 0, 0, 0], ["Se", "4b", 0.5, 0.5, 0.5]], "relaxed_in": "optB86b-vdW", "starting_structure": "a measured one from the Crystallography Open Database"}, "notes_on_the_results": {"notes": ["Elastic constants in GPa (atoms relaxed under strains of about 1%): C₁₁ = 134, C₁₂ = 10.9, C₄₄ = 16.5.", "A polycrystal, by Hill's mean: bulk modulus 51.9 GPa, shear modulus 28.9 GPa, Young's modulus 73.2 GPa, Poisson's ratio 0.26. The crystal is so anisotropic that the mean is only a rough guide, since Reuss's and Voigt's bounds put the shear modulus between 23.3 and 34.5 GPa."]}, "run_times": {"this_calculation": ["The learned potential PET-OMat, finite-difference Hessian to precondition DFT's relaxation, 2 runs (2 atoms): 1 s each on 4 vCPUs (AMD EPYC).", "VASP, optB86b-vdW relaxation in a fixed cell for the elastic constants, 2 runs (2 atoms, 1,024 k-points, 1 step): 30 to 57 s each on 16 vCPUs.", "Together these used 23 vCPU-minutes."]}}